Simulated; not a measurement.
{"formula": "Ag4HgGe2S7", "space_group": "Cc", "property": "point defect", "of": {"defect": "Al on Ge's site", "site": ["Ge", "4a", 0.3487, 0.3291, 0.7844]}, "method": {"name": "HSE06 supercell at one k-point, with the atoms held where r²SCAN left them after a search in PBEsol, and corrected for its size", "program": "VASP 6.6.1, with our DFT code for the band gap and the permittivities, and pydefect 0.10.1 for the correction", "known_error": "Only two deep acceptors' levels were checked, which were 0.06 and 0.13 eV deeper than measured."}, "notes": ["VASP then ran HSE06 on three of the defect's structures and on the perfect cell, with the atoms held. Those are the states that were stable in r²SCAN or might become so, and the hybrid hasn't tested any other charge. The valence-band top is the perfect cell's highest level, moved by r²SCAN's step from its k-point to the true top, and the gap of 1.6 eV is HSE06's by our DFT code. These values leave out spin–orbit coupling, which hardly changes the ground state's gap.", "This Al has no valence electron left to give once the defect's charge is −1, so at +1 the further holes are on the host's atoms, some of which may have formed a new bond. Only the nearest neighbours are listed, so longer bonds may be left out.", "The remaining notes are on the crystal's structure and ground state.", "r²SCAN puts Cu's and Ag's filled d levels too high, so such a compound's gap is typically 0.6 to 1.1 eV too narrow, and can close."], "caution": "Some of these results are doubtful; see the notes after them.", "structure": {"cell": {"a": 17.621, "b": 6.818, "c": 10.585, "beta": 92.79}, "sites": [["Ag", "4a", 0, 0.1067, 0], ["Ag", "4a", 0.0644, 0.2815, 0.3645], ["Ag", "4a", 0.2144, 0.3136, 0.0716], ["Ag", "4a", 0.2775, 0.1711, 0.4555], ["Hg", "4a", 0.4293, 0.1648, 0.186], ["Ge", "4a", 0.1385, 0.179, 0.7119], ["Ge", "4a", 0.3487, 0.3291, 0.7844], ["S", "4a", 0.0495, 0.3299, 0.8215], ["S", "4a", 0.1074, 0.1254, 0.1683], ["S", "4a", 0.1638, 0.3384, 0.5404], ["S", "4a", 0.2439, 0.1703, 0.8556], ["S", "4a", 0.3147, 0.3594, 0.2522], ["S", "4a", 0.3902, 0.1855, 0.6122], ["S", "4a", 0.4342, 0.2882, 0.9418]], "relaxed_in": "r²SCAN", "starting_structure": "a calculated one from the Materials Project"}, "values": {"host_band_gap_eV": 1.62, "stable_charges": [1, 0, -1], "transition_levels": [{"charges": "+1/0", "above_valence_band_eV": 0.04, "below_conduction_band_eV": 1.58}, {"charges": "0/-1", "above_valence_band_eV": 0.09, "below_conduction_band_eV": 1.53, "kind": "shallow acceptor"}]}, "ground_state": {"method": "r²SCAN", "program": "our DFT code", "energy_above_hull_meV_per_atom": 3, "magnetic_order": "none"}, "notes_on_the_results": {"notes": ["Charges from +1 to −1 were calculated, in a supercell of 84 atoms whose images lie 10.6 Å apart. There, at one mean-value k-point, away from Γ, VASP relaxed eight defect structures with PBEsol, and then, with r²SCAN, the best at each charge that the defect held. A relaxation stops, often at its first step in the second functional, once it is predicted to gain under 4 meV more in the first or 8 meV in the second, and that gain is counted. One that runs out of steps may have up to 50 meV left. The size correction (after Kumagai and Oba) uses a static permittivity of 11.6 to 14.5 by axis. Of two sites it is on the one that is lowest at a charge of −1, by 0.25 eV in PBEsol. Its other charges were started only there, and on another site its levels may differ.", "As the Fermi level rises through the gap, the defect's charge goes from +1 to 0, then −1. (+1/0) lies 0.04 eV above the valence-band top and 1.58 eV below the conduction-band bottom. (0/−1) is shallow: no deeper state of its hole was found, and a hydrogen-like model with a calculated band mass of 1.2 free-electron masses binds it by roughly 0.092 eV.", "Counting from the valence-band top, the study from r²SCAN's energies, in the same gap, has (+1/0) at 0.01 eV; (0/−1) shallow, about 0.092 eV from the valence-band top by a hydrogen-like model.", "At a charge of −1, it has 4 S at 2.24 to 2.31 Å, where Ge had 4 S at 2.21 to 2.30 Å. At a charge of +1, it has 4 S at 2.19 to 2.33 Å, where Ge had 4 S at 2.21 to 2.30 Å, and lies 0.6 Å off the site, and one Ag atom has moved 0.8 Å away from the defect's site.", "A shallow level's depth isn't the hybrid's own, since the model takes its mass and permittivity from the study in r²SCAN. The level (+1/0) lies so near the valence-band top that the charge +1 may not be stable."]}, "run_times": {"this_property": ["Our DFT code, HSE06 single point with band energies (28 atoms, 30 k-points, bands at 3 k-points): 9.1 min on 32 vCPUs (AMD EPYC).", "Our DFT code, r²SCAN single point with band energies (28 atoms, 30 k-points, bands at 4 k-points): 18 s on 16 vCPUs (AMD EPYC).", "Our DFT code, r²SCAN DFPT Γ-point phonons, permittivity and Born charges with their ground state (28 atoms, 45 k-points, 144-point k-mesh for the density and further k-points of its own for the field's response): 14 min on 16 vCPUs (AMD EPYC).", "Our DFT code, r²SCAN DFPT Γ-point phonons with their ground state (28 atoms, 162 k-points): 23 min on 16 vCPUs (AMD EPYC).", "pydefect, finite-size charge corrections, 9 runs: 2 to 3 s each on 4 vCPUs, summing to 22 s.", "Its runs, timed or not, include those on the perfect crystal, and the semilocal search for the defect's structures."]}}